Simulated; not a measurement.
{"formula": "Ta2Nb3Mo", "space_group": "Cmmm", "property": "relaxed structure and formation energy", "method": {"name": "r²SCAN", "program": "dft", "known_error": "On alloys and other crystals with few anions or none in our tests, it missed measured formation enthalpies by 0.05 eV per atom and volumes by 1.5% on average. Its competing phases and elements may have used any of our builds. Put on one zero, their energies agreed within 0.13 meV per atom in nine of ten, but about one magnetic run in fifty ended in another state."}, "notes": ["A learned potential took the relaxation's first steps, and DFT finished it. No distortion of lower symmetry was looked for, except any that an order of spins or orbitals brings, so the crystal may be unstable against one.", "The values with spin–orbit coupling rest on a further run, with no atom moved. All the others leave it out.", "The hull is built from a list of measured and predicted phases of these elements, in the same method. Most of those were relaxed by a learned potential and then loosely by DFT, which in a few left the potential's cell as it was.", "In our tests the cohesive energies of 22 transition metals missed by 0.4 eV per atom on average, and a compound carries its elements' errors in proportion.", "The states at the Fermi level are averaged over about 0.1 eV.", "A label such as Ta1 counts that element's sites, in the structure's order.", "The formation energy is relative to bcc Ta, bcc Nb and bcc Mo.", "Our list of phases has no other structure of this formula, so none was compared."], "structure": {"cell": {"a": 4.627, "b": 13.852, "c": 6.582}, "sites": [["Ta", "2a", 0, 0, 0], ["Ta", "2d", 0, 0, 0.5], ["Ta", "4i", 0, 0.3336, 0], ["Nb", "4l", 0, 0.5, 0.2551], ["Nb", "8n", 0, 0.1695, 0.2578], ["Mo", "4j", 0, 0.3344, 0.5]], "relaxed_in": "r²SCAN", "before_relaxation": {"source": "a calculated one from the Alexandria database", "space_group": "Cmmm", "cell": {"a": 4.655, "b": 13.93, "c": 6.58}, "sites": [["Ta", "2a", 0, 0, 0], ["Ta", "2d", 0, 0, 0.5], ["Ta", "4i", 0, 0.3337, 0], ["Nb", "4l", 0, 0.5, 0.2543], ["Nb", "8n", 0, 0.1691, 0.2567], ["Mo", "4j", 0, 0.3343, 0.5]]}}, "values": {"formation_energy_eV_per_atom": -0.037, "energy_above_hull_meV_per_atom": 42, "cohesive_energy_eV_per_atom": 6.84, "band_gap_eV": 0.0, "states_at_fermi_level_per_eV_per_atom": 1.17, "unenhanced_sommerfeld_coefficient_mJ_per_K2_per_mol_of_atoms": 2.76, "density_g_per_cm3": 11.6, "volume_Å3_per_atom": 17.58, "magnetic_order": "none", "formation_energy_with_spin_orbit_eV_per_atom": -0.039, "band_gap_with_spin_orbit_eV": 0.0, "states_at_fermi_level_with_spin_orbit_per_eV_per_atom": 1.19, "dimensions_of_bonding": 3, "is_polar": false, "nearest_neighbours_Å": {"Nb–Mo": 2.79, "Ta–Nb": 2.82}, "neighbours": {"Ta1": "8 Nb (4 at 2.86 and 4 at 2.90 Å) and 6 Ta (4 at 3.27 and 2 at 3.29 Å)", "Ta2": "8 Nb (4 at 2.82 and 4 at 2.84 Å), 4 Mo at 3.26 Å and 2 Ta at 3.29 Å", "Ta3": "8 Nb (2 at 2.84, 2 at 2.85 and 4 at 2.87 Å), 4 Ta at 3.27 Å and 2 Mo at 3.29 Å", "Nb1": "2 Mo at 2.80 Å, 6 Ta (2 at 2.82, 2 at 2.85 and 2 at 2.86 Å) and 6 Nb (1 at 3.22, 4 at 3.30 and 1 at 3.36 Å)", "Nb2": "3 Mo (1 at 2.79 and 2 at 2.81 Å), 5 Ta (2 at 2.84, 2 at 2.87 and 1 at 2.90 Å) and 6 Nb at 3.19 to 3.39 Å", "Mo": "8 Nb (2 at 2.79, 2 at 2.80 and 4 at 2.81 Å), 4 Ta (2 at 3.26 and 2 at 3.29 Å) and 2 Mo at 3.29 Å"}, "lowest_mixture_of_other_formulas": [{"formula": "Ta2Mo", "space_group": "I4/mmm", "share_of_atoms": 0.5, "formation_energy_eV_per_atom": -0.158, "structure_is_from": "Alexandria"}, {"formula": "Nb", "share_of_atoms": 0.5}], "energy_above_that_mixture_meV_per_atom": 42}, "notes_on_the_results": {"notes": ["No lower state came from starting with parallel or opposed spins."]}, "run_times": {"relaxation_and_ground_state": ["The learned potential PET-MAD, first guess at the structure, which DFT may not use (12 atoms): 15 s on 4 vCPUs (AMD EPYC).", "r²SCAN single point, 12 runs (12 atoms): from 14 s (160 k-points, light settings) to 26 s (160 k-points, spin-polarised, light settings) on 4 vCPUs (AMD EPYC), summing to 4.7 min.", "r²SCAN single point, 2 runs (12 atoms): 10 s (432 k-points) and 17 s (160 k-points, spin-polarised, light settings) on 16 vCPUs (AMD EPYC).", "r²SCAN relaxation, 2 runs (12 atoms): 11 s (200 k-points, 6 steps) and 23 s (432 k-points, 5 steps) on 16 vCPUs (AMD EPYC).", "r²SCAN single point with band energies (12 atoms, 192 k-points, bands at 188 k-points): 12 s on 16 vCPUs (AMD EPYC).", "r²SCAN single point with density of states (12 atoms, 135 k-points, 1,080-point k-mesh for the density of states): 12 s on 16 vCPUs (AMD EPYC).", "r²SCAN+SOC single point with density of states (12 atoms, 135 k-points, 1,080-point k-mesh for the density of states): 40 s on 16 vCPUs (AMD EPYC).", "Together these used 53 vCPU-minutes."]}}